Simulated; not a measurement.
{"film": "amorphous Sc₂O₃", "guest": "Bi", "charge": "+3", "method": "Plane-wave PAW DFT in our DFT code, at Γ, in fixed periodic cells with one added atom of the guest. Many starts were proposed by a learned potential, and r²SCAN found every structure here, with a cutoff of 330 eV, coarse grids and a held total spin. Energies are single points at those structures, with a free spin and the program's search for lower electronic states, in r²SCAN, r²SCAN+rVV10 and PBEsol at 570 eV, and in HSE06 and DD-PBE0 at 510 eV. (The cutoffs are smooth, and the program's warnings quote their upper ends, 10% higher.) Another method may prefer another site, spin or path than r²SCAN's. DD-PBE0 is PBE0 with 1/ε∞ of exact exchange, here 0.23. A full shell with a wide gap was tested for a magnetic state only in r²SCAN. There is no spin–orbit coupling, and no thermal or zero-point term. A cell's highest filled and lowest empty Kohn–Sham levels are given where they lie at the guest, shifted for its images, which can put them outside the gap.", "cells": "The film is modelled by 6 periodic cells, with no surface, which were chosen from 11 for a low energy and a wide gap. First the learned potential PET-MAD-S 1.6 quenched them from the melt at a median rate of about 300 K/ps, with springs to keep hot anions from pairing. r²SCAN, in an earlier build of our DFT code, then aged each by keeping whichever of over 100 local disturbances lowered it, and r²SCAN+rVV10 relaxed it to zero stress. This record uses 2 of them.", "check_against_measurements": "This film and charge haven't been checked. In the method's main check, which it missed, singly charged ions' barriers in SiO₂ and As₂Se₃ were about a quarter too low. Six looser comparisons were from 56% too low to 31% too high, and four disputed or doubtful measurements were missed by factors of 2 to 9.", "known_errors": "Cells' barriers scatter by a median 21% of their mean. A missed chain leaves a barrier too high, and a missed site too low. Searched twice as hard from another seed, 11 barriers under 2.8 eV moved by a mean of 7% (37% at worst). Higher ones are usually too high: 11 moved by a mean of 12% (39% at worst), mostly downwards. The RPA, at r²SCAN's structures, differed from 113 full shells' barriers by a mean of 4%, and VASP's r²SCAN from 14 barriers by 1%. In cells four times as large, 9 barriers at charge +1 moved by a mean of 1.4%, and 3 other saddles weren't found again. Real films have rarer and deeper traps, and other defects, than a few small cells do.", "film_alone": {"atoms_in_a_cell": {"O": 63, "Sc": 42}, "density_g_per_cm3": 3.88, "r²SCAN_permittivity_at_Γ_as_a_median_of_three_cells": {"static": 20.17, "optical": 4.29}, "gap_at_Γ_eV": {"r²SCAN": 4.35, "r²SCAN+rVV10": 4.34, "PBEsol": 3.83, "HSE06": 5.58, "DD-PBE0": 6.14}}, "definitions": "A cell's barrier is the highest top on the lowest chain of hops found that takes the guest from its lowest site to a site at least 10 Å away, and counts from the lowest site. The search, in r²SCAN, pulled the guest from the low sites in many directions, ran elastic bands between some of them, converged the saddles that mattered, and relaxed to both sides of each. The other methods were run only at the first site and r²SCAN's one or two highest tops, so they can miss their own highest. It's that atom's own barrier, with no field and no other defect. The charge is the whole cell's, and the barrier has no correction for its images. The film's strain energy is that of its atoms as they stand, with the guest taken away, over the untouched film. Its lasting change compares the last site with the first, each emptied and relaxed. Two of the film's atoms count as bonded up to 0.33 Å over their covalent radii's sum, unless both are Si, Ge, B or P and they share two or more N, O or C neighbours. A bond is listed as broken or made only if their distance also changes by over 0.5 Å, and a metal's contacts with metals, Si or Ge aren't listed.", "this_charge's_mean_energy_over_the_stablest_at_mid-gap_eV": {"r²SCAN": 0.0, "HSE06": 0.0}, "mean_barrier_eV": {"r²SCAN": 3.97, "r²SCAN+rVV10": 4.01, "PBEsol": 3.56, "HSE06": 3.83, "DD-PBE0": 3.85}, "methods_spread_percent_of_r²SCAN's": 11, "methods_agree_on_the_cells'_order": true, "rates": {"about": "log₁₀ of the rate a second of such a move, from each method's mean barrier, with an assumed prefactor of 10¹³ a second, no field, and the film and the charge unchanged. An error of 0.2 eV is 1.5 powers of ten at 400 °C.", "100 °C": {"r²SCAN": -40.6, "r²SCAN+rVV10": -41.2, "PBEsol": -35.1, "HSE06": -38.7, "DD-PBE0": -39.0, "r²SCAN's_slowest_and_fastest_cells": [-44.9, -36.3]}, "400 °C": {"r²SCAN": -16.7, "r²SCAN+rVV10": -17.0, "PBEsol": -13.7, "HSE06": -15.7, "DD-PBE0": -15.8, "r²SCAN's_slowest_and_fastest_cells": [-19.1, -14.3]}}, "by_cell": {"cell 1": {"search": "11 paths that a learned potential proposed, 230 pulls and 6 bands met 134 sites and 54 converged saddles, in 11,050 force calls, of which the last 5,130 gained little or nothing.", "barrier_eV": {"r²SCAN": 3.65, "r²SCAN+rVV10": 3.7, "PBEsol": 3.28, "HSE06": 3.54, "DD-PBE0": 3.56}, "r²SCAN": {"lowest_site": {"film's_bonds_changed": {"broken": {"Sc–O": 6}, "made": {"Sc–O": 7}}, "neighbours_Å": "O 2.26, O 2.29, O 2.32, O 2.37, O 2.42, O 2.66", "guest's_Bader_charge_e": 1.87, "cell's_moment_μB": 0, "highest_filled_level": {"over_the_film's_valence_edge_eV": -0.38, "share_on_the_guest": 0.12}, "film's_strain_energy_eV": 4.55, "atoms_within_3.6_Å_of_the_guest_xyz": "O 1.93 -1.16 0.23; O 1.68 1.05 -1.16; O 0.05 -0.92 -2.13; O 1.13 1.74 1.14; O -0.35 -1.16 2.09; O -2.60 -0.38 -0.42; O -1.05 2.48 -1.25; O -0.22 -3.04 -0.09; Sc 0.93 2.86 -0.67; Sc 3.02 0.69 0.65; Sc 1.22 -2.52 -1.48; Sc -2.04 -2.28 1.25; Sc -2.51 1.13 -1.89; Sc 1.51 -2.30 1.89; Sc 1.76 0.00 -2.87; Sc -1.29 0.48 3.15; O -2.16 2.01 1.93"}, "highest_top": {"distance_from_the_lowest_site_Å": 3.4, "film's_bonds_changed_since_then": {"broken": {"Sc–O": 5}, "made": {"Sc–O": 6}}, "neighbours_Å": "O 2.06, O 2.18, O 2.19, O 2.32, O 2.68, Sc 2.96", "guest's_Bader_charge_e": 1.81, "cell's_moment_μB": 0, "highest_filled_level": {"over_the_film's_valence_edge_eV": 0.02, "share_on_the_guest": 0.16}, "film's_strain_energy_eV": 7.17, "atoms_within_3.6_Å_of_the_guest_xyz": "O 1.17 -1.09 -1.30; O -0.69 1.80 -1.02; O -2.10 -0.55 -0.30; O 1.30 1.52 1.18; O 0.68 -1.48 2.13; Sc -0.86 -2.65 1.00; Sc -0.33 2.90 0.73; Sc 2.50 -0.45 1.64; O 1.95 1.43 -1.90; Sc -2.37 0.92 -1.97; Sc 1.11 -0.12 -3.07; O -1.81 2.06 1.87; Sc -3.08 0.28 1.56; O -1.97 -0.89 2.72; O -0.95 -0.18 -3.38"}, "hops": [{"top_eV": 3.37, "neighbours_at_the_top_Å": "O 2.12, O 2.17, O 2.18, O 2.23", "next_site_eV": 2.77, "neighbours_there_Å": "O 2.07, O 2.20, O 2.31, O 2.38, O 2.51, Sc 3.00", "guest_moves_Å": 3.0, "film's_largest_move_Å": 1.1, "lesser_sites_passed": 2}, {"top_eV": 3.65, "neighbours_at_the_top_Å": "O 2.06, O 2.18, O 2.19, O 2.32, O 2.68, Sc 2.96", "next_site_eV": 1.95, "neighbours_there_Å": "O 2.15, O 2.19, O 2.22, O 2.29, O 2.55, O 2.72, Sc 3.02", "guest_moves_Å": 1.5, "film's_largest_move_Å": 1.7, "lesser_sites_passed": 2}, {"top_eV": 2.95, "top_is": "the highest point of a pull or a band, as no saddle converged", "neighbours_at_the_top_Å": "O 2.20, O 2.27, O 2.30, O 2.33, O 2.37, Sc 2.83", "next_site_eV": 2.51, "neighbours_there_Å": "O 2.19, O 2.23, O 2.24, O 2.34, O 2.39, O 2.41", "guest_moves_Å": 1.7, "film's_largest_move_Å": 1.7}, {"top_eV": 3.48, "top_is": "the highest point of a pull or a band, as no saddle converged", "neighbours_at_the_top_Å": "O 2.02, O 2.12, O 2.35, O 2.35, O 2.50, O 2.74, Sc 2.75", "next_site_eV": 0.62, "neighbours_there_Å": "O 2.08, O 2.18, O 2.28, O 2.34, O 2.50, O 2.72", "guest_moves_Å": 4.7, "film's_largest_move_Å": 1.4, "lesser_sites_passed": 2}, {"top_eV": 2.94, "neighbours_at_the_top_Å": "O 2.10, O 2.21, O 2.24, O 2.24", "next_site_eV": 0.32, "neighbours_there_Å": "O 2.15, O 2.26, O 2.33, O 2.52, O 2.54, O 2.54, O 2.59", "guest_moves_Å": 3.3, "film's_largest_move_Å": 1.3}], "film's_bonds_changed_at_the_end": {"broken": {"Sc–O": 7}, "made": {"Sc–O": 9}}, "lasting_change_in_the_film_eV": -0.64}}, "cell 2": {"search": "9 paths that a learned potential proposed, 633 pulls and 22 bands met 275 sites and 66 converged saddles, in 29,384 force calls, of which the last 5,952 gained little or nothing.", "barrier_eV": {"r²SCAN": 4.28, "r²SCAN+rVV10": 4.32, "PBEsol": 3.84, "HSE06": 4.12, "DD-PBE0": 4.14}, "r²SCAN": {"lowest_site": {"film's_bonds_changed": {"broken": {"Sc–O": 37}, "made": {"Sc–O": 41}}, "neighbours_Å": "O 2.10, O 2.11, O 2.14, Sc 3.24", "guest's_Bader_charge_e": 1.85, "cell's_moment_μB": 0, "lowest_empty_level": {"over_the_film's_valence_edge_eV": 3.5, "share_on_the_guest": 0.28}, "film's_strain_energy_eV": 4.99, "atoms_within_3.6_Å_of_the_guest_xyz": "O -0.70 -0.92 -1.76; O -1.71 -0.13 1.23; O -1.15 1.57 -0.87; O -0.14 -2.73 0.98; O 2.14 -1.02 -1.78; O 2.92 0.27 0.76; Sc 1.41 -2.86 -0.55; Sc -2.41 0.36 -2.15; O 0.98 1.71 -2.62; Sc 0.17 3.06 -1.26; Sc -1.28 -1.78 2.52; O 1.54 3.00 0.30"}, "highest_top": {"distance_from_the_lowest_site_Å": 7.0, "film's_bonds_changed_since_then": {"broken": {"Sc–O": 40}, "made": {"Sc–O": 36}}, "neighbours_Å": "O 2.07, O 2.08, O 2.18, O 2.38, Sc 2.84", "guest's_Bader_charge_e": 1.77, "cell's_moment_μB": 0, "highest_filled_level": {"over_the_film's_valence_edge_eV": -0.46, "share_on_the_guest": 0.09}, "lowest_empty_level": {"over_the_film's_valence_edge_eV": 2.7, "share_on_the_guest": 0.36}, "film's_strain_energy_eV": 5.5, "atoms_within_3.6_Å_of_the_guest_xyz": "O -2.04 -0.38 0.00; O 1.14 0.02 1.75; O -0.06 -2.17 0.14; O 1.99 0.86 -0.97; Sc 0.43 2.00 -1.97; Sc 1.46 -2.00 1.65; O -1.57 0.22 2.58; Sc -1.98 -2.08 -1.09; Sc 2.81 1.25 0.89; Sc -0.02 1.52 2.85; O -0.96 2.77 1.59; O -0.55 -2.17 -2.48; O 2.64 -2.09 -0.03; O -1.51 2.55 -1.65; Sc -3.11 1.09 -1.00; Sc -2.90 -1.06 1.78"}, "hops": [{"top_eV": 0.76, "top_is": "the highest point of a pull or a band, as no saddle converged", "neighbours_at_the_top_Å": "O 2.07, O 2.18, O 2.38, Sc 3.12", "next_site_eV": 0.15, "neighbours_there_Å": "O 2.10, O 2.13, O 2.18, O 2.71", "guest_moves_Å": 0.3, "film's_largest_move_Å": 0.6, "lesser_sites_passed": 1}, {"top_eV": 2.64, "neighbours_at_the_top_Å": "O 2.17, O 2.24, O 2.29, O 2.34", "next_site_eV": 2.05, "neighbours_there_Å": "O 2.14, O 2.18, O 2.24, O 2.41, O 2.69", "guest_moves_Å": 1.7, "film's_largest_move_Å": 2.2, "lesser_sites_passed": 7}, {"top_eV": 3.44, "neighbours_at_the_top_Å": "O 2.20, O 2.22, O 2.28, O 2.28, O 2.31", "next_site_eV": 1.74, "neighbours_there_Å": "O 2.06, O 2.19, O 2.28, O 2.35, O 2.46, Sc 3.51", "guest_moves_Å": 1.6, "film's_largest_move_Å": 2.4}, {"top_eV": 3.18, "neighbours_at_the_top_Å": "O 2.08, O 2.14, O 2.34, O 2.35, O 2.50", "next_site_eV": 1.98, "neighbours_there_Å": "O 2.10, O 2.11, O 2.14, O 2.31, Sc 3.44", "guest_moves_Å": 1.1, "film's_largest_move_Å": 2.6}, {"top_eV": 4.28, "neighbours_at_the_top_Å": "O 2.07, O 2.08, O 2.18, O 2.38, Sc 2.84", "next_site_eV": 1.82, "neighbours_there_Å": "O 2.11, O 2.21, O 2.21, O 2.28, O 2.71, Sc 3.07", "guest_moves_Å": 5.1, "film's_largest_move_Å": 1.9, "lesser_sites_passed": 7}, {"top_eV": 3.16, "neighbours_at_the_top_Å": "O 2.04, O 2.05, O 2.26, O 2.52", "next_site_eV": 2.03, "neighbours_there_Å": "O 2.07, O 2.14, O 2.23, O 2.50, O 2.54, O 2.69", "guest_moves_Å": 1.8, "film's_largest_move_Å": 1.8, "lesser_sites_passed": 1}], "film's_bonds_changed_at_the_end": {"broken": {"Sc–O": 48}, "made": {"Sc–O": 41}}, "lasting_change_in_the_film_eV": 1.2}}}, "doubts": ["Some of these results are doubtful; see the notes after them."], "notes_on_the_results": {"doubts": ["In cell 2 the guest leaves the film damaged, so a lower way probably exists, which may be a collective one."]}, "run_times": ["further relaxations at one charge, in r²SCAN at the searches' cutoff, in our DFT code, 2 runs (106 atoms): 58 to 62 s each on one H100.", "a stretch of the search for hops, in r²SCAN at the searches' cutoff, in our DFT code, 6 runs (106 atoms): 307 to 1,298 s each on one H100.", "searches for saddles and their ends with a learned potential, and not DFT, 4 runs (106 atoms): 705 to 865 s each on one shared H100.", "saddles from proposed paths, in r²SCAN at the searches' cutoff, in our DFT code, 2 runs (106 atoms): 174 to 312 s each on one H100.", "single points in r²SCAN, with the search for lower states, in our DFT code, 8 runs (105 to 106 atoms): 226 to 760 s each on 8 vCPUs (AMD EPYC 9755).", "single points in r²SCAN, then r²SCAN+rVV10, then PBEsol, with the search for lower states, in our DFT code, 5 runs (106 atoms): 158 to 218 s each on 8 vCPUs (AMD EPYC 9755).", "single points in HSE06, then DD-PBE0, with the search for lower states, in our DFT code, 5 runs (106 atoms): 15 to 22 s each on one H100.", "relaxations of the film with the guest taken out, in r²SCAN at the searches' cutoff, in our DFT code, 2 runs (105 atoms): 425 to 583 s each on 4 vCPUs (AMD EPYC 9755).", "bands that could complete a lower chain, in r²SCAN at the searches' cutoff, in our DFT code, 2 runs (106 atoms): 44 to 57 s each on one H100."]}